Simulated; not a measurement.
{"formula": "Rb3AgF7", "space_group": "P4/mbm", "property": "altermagnetism and spin splitting", "method": {"name": "r²SCAN", "program": "dft", "known_error": "Its classing of a given order agreed with a second analysis for all 137 antiferromagnets in our tests, so it is as sure as the calculated order and structure."}, "notes": ["These values belong to the calculated collinear order, which may well not be the real one, and another order would have others.", "The remaining notes are on the crystal's structure and ground state.", "r²SCAN can choose the wrong magnetic order, or give one to a crystal that really has none."], "caution": "Some of these results are doubtful; see the notes after them.", "structure": {"cell": {"a": 8.029, "c": 6.143}, "sites": [["Rb", "2a", 0, 0, 0], ["Rb", "4h", 0.1823, 0.6823, 0.5], ["Ag", "2d", 0, 0.5, 0], ["F", "2b", 0, 0, 0.5], ["F", "4g", 0.1672, 0.6672, 0], ["F", "8k", 0.3779, 0.8779, 0.2383]], "relaxed_in": "r²SCAN", "starting_structure": "a calculated one from the Alexandria database"}, "values": {"is_altermagnet": false, "largest_spin_moment_within_a_sphere_μB": 0.4, "best_other_order_less_best_altermagnet_meV_per_magnetic_atom": -0.7}, "ground_state": {"method": "r²SCAN", "program": "dft", "energy_above_hull_meV_per_atom": 12, "magnetic_order": "antiferromagnetic"}, "notes_on_the_results": {"notes": ["In the calculated order, spins are opposed in all of the Ag–Ag pairs at 5.68 Å and in all at 6.14 Å. The real crystal's pattern can be another.", "It isn't an altermagnet, since a translation takes one spin's atoms to the other's, which makes the two spins' bands the same at every k-point. Of the orders that were searched, the best altermagnet lies within 1 meV per Ag of it, which is too close to rank. That compares the best order of each sort on the structure and k-points of the search's rougher runs, and so leaves out what each gains by relaxing.", "The remaining notes are on the crystal's structure and ground state.", "Without a U, the gap in r²SCAN of a compound with moments on an open d shell can be several times too narrow."]}}